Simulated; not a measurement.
{"formula": "Rb2NaCrBr6", "space_group": "Fm-3m", "property": "magnetic ground state among collinear orders", "method": {"name": "r²SCAN+U+rVV10 (U = 1 eV on Cr)", "program": "dft", "known_error": "On oxides and halides with a U in our tests, it told rightly whether a magnet has a net moment or is an antiferromagnet in 158 of 184, missed measured ordered moments by 0.3 μB on average, and gave an order to 10 of 11 that really have none. Its competing phases and elements may have used any of our builds. Put on one zero, their energies agreed within 0.13 meV per atom in nine of ten, but about one magnetic run in fifty ended in another state."}, "notes": ["The moments are spins alone, and a site's is that within a sphere whose radius is about 0.4 of its atom's shortest bond.", "In our tests on five chlorides and bromides, the gap in r²SCAN with a U was up to 1.5 eV too narrow."], "caution": "Some of these results are doubtful; see the notes after them.", "values": {"magnetic_order": "antiferromagnetic", "kind_of_order_is_decided_in_this_method": true, "net_moment_μB_per_formula_unit": 0.0, "site_moments_μB": {"Cr": [2.89, -2.89]}, "list_of_orders": [{"order": "the ground state's order (spins opposed in 2/3 of the Cr–Cr pairs at 7.54 Å)", "energy_meV_per_magnetic_atom": -2.3}, {"order": "spins opposed in half of the Cr–Cr pairs at 7.54 Å", "energy_meV_per_magnetic_atom": -1.9}, {"order": "parallel spins", "energy_meV_per_magnetic_atom": 0}, {"order": "no moments", "energy_meV_per_magnetic_atom": 3526}]}, "structure": {"cell": {"a": 10.657}, "sites": [["Rb", "8c", 0.25, 0.25, 0.25], ["Na", "4a", 0, 0, 0], ["Cr", "4b", 0.5, 0.5, 0.5], ["Br", "24e", 0.2645, 0, 0]], "relaxed_in": "r²SCAN+U+rVV10 (U = 1 eV on Cr)", "starting_structure": "a calculated one from the Alexandria database"}, "ground_state": {"method": "r²SCAN+U+rVV10", "program": "dft", "energy_above_hull_meV_per_atom": 18}, "notes_on_the_results": {"notes": ["By their coarse meshes of k-points, the list's energies can be several meV off.", "Spins are opposed in 2/3 of the Cr–Cr pairs at 7.54 Å and in none at 10.66 Å. The spins form alternating (100) layers, 5.3 Å apart. With its spins parallel, the net moment is 3.00 μB per formula unit, which counts the spin outside the spheres too.", "This is the lowest state found from four collinear starts. The list's distances and energies, per Cr, are from rougher runs with fewer k-points, on the structure relaxed from parallel spins. With the full k-points, and relaxed only where that promised a gain, this state lies 2.3 meV per Cr below parallel spins. Relaxing this order promised next to no gain, so its structure is the one to which the parallel start relaxed. In the list, the state at +3526 is a metal."]}}